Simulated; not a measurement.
{"formula": "Ba2Cu(BO3)2", "space_group": "C2/m", "property": "orbital make-up of the electronic states", "method": {"name": "r²SCAN+U (U = 3 eV on Cu), with Löwdin's projections of the states", "program": "our DFT code", "known_error": "In our tests on eleven compounds of Cr to Ni, VASP's U, which acts on other orbitals than our DFT code's, gave the d states 1 to 9 points more of the valence edge, in one made the lowest empty state another band's, and moved the d states' centre up by up to 0.4 eV and the anion's p down by up to 0.6 in the five where those were compared, while another choice of orbitals often changes a share by 10 to 60% of itself."}, "notes": ["Our DFT code projects the states on free atoms' orbitals, made orthogonal by Löwdin's method, and our own script averages over energy, so counts and shares are approximate.", "A shell's centre is the mean energy of the middle 80% of its filled states, over all its element's atoms, and its marks are the means around their 10% and 90% points. Its count includes its share of the bonds, so a formally empty shell has one too.", "What a shell has below the lowest energy that is counted, as in the 2s bands of N, O and F, is left out, so its count can be short.", "Energies are from the valence-band top, and states are counted down to −12 eV, or −17 for Ba 5p. A shell may have gaps between its marks, so its centre is a mean and needn't be a level. Weight in a distant band can pull a mark far out, and the centre too.", "The U lowers the filled states of the shell that it acts on and raises the empty ones, so these figures depend on its size.", "The shares of the highest filled and the lowest empty state are means over any states that are degenerate with them. Those within 0.3 eV can differ, since a flatter band nearby can outweigh that state.", "The rest of the states lies in shells that aren't named, such as most elements' outer s, or in no orbital, as between the atoms. Most metals' empty p shells aren't projected on, so their neighbours' counts and shares take in part of that weight.", "The empty d shell of Ba is projected on for the shares, and not for the counts.", "The d shell of Ba is wide enough to take in part of the neighbours' states, so its weight in the filled states can be too high.", "These states are calculated without spin–orbit coupling, which would split Ba 5p.", "The remaining notes are on the crystal's structure and ground state.", "In our tests on ten oxides and oxychlorides of divalent Cu, the gap in r²SCAN with a U missed measured ones by 0.4 eV on average, and was from 1.0 too narrow to 0.4 too wide.", "r²SCAN+U can choose the wrong magnetic order, or give one to a crystal that really has none."], "caution": "The crystal's structure or ground state is in some doubt; see the notes after the results.", "structure": {"cell": {"a": 10.636, "b": 5.053, "c": 6.175, "beta": 115.51}, "sites": [["Ba", "4i", 0.1949, 0, 0.6949], ["Cu", "2a", 0, 0, 0], ["B", "4i", 0.4796, 0, 0.2232], ["O", "4i", 0.3419, 0, 0.1706], ["O", "8j", 0.0543, 0.2646, 0.2551]], "relaxed_in": "r²SCAN+U (U = 3 eV on Cu)", "starting_structure": "a calculated one from the Open Quantum Materials Database"}, "values": {"filled_shells": {"Ba 5p": {"electrons_per_atom": 5.9, "centre_eV": -10.72, "lower_mark_eV": -11.0, "upper_mark_eV": -9.5}, "Cu 3d": {"electrons_per_atom": 9.2, "centre_eV": -3.65, "lower_mark_eV": -5.7, "upper_mark_eV": -1.9}, "B 2p": {"electrons_per_atom": 1.0, "centre_eV": -4.31, "lower_mark_eV": -6.1, "upper_mark_eV": -2.7}, "O 2p": {"electrons_per_atom": 5.1, "centre_eV": -2.72, "lower_mark_eV": -5.8, "upper_mark_eV": -0.7}}, "shares_within_0.3_eV_of_the_valence_band_top_percent": {"O 2p": 82, "Cu 3d": 12, "Ba 5d": 2, "B 2p": 1, "the rest": 3}, "shares_within_0.3_eV_of_the_conduction_band_bottom_percent": {"Cu 3d": 61, "O 2p": 30, "B 2p": 2, "Ba 5d": 1, "the rest": 5}, "shares_of_the_highest_filled_state_percent": {"O 2p": 92, "Cu 3d": 5, "Ba 5d": 1, "the rest": 3}, "shares_of_the_lowest_empty_state_percent": {"Cu 3d": 62, "O 2p": 28, "B 2p": 2, "Ba 5d": 2, "the rest": 6}}, "ground_state": {"method": "r²SCAN+U", "program": "our DFT code", "energy_above_hull_meV_per_atom": 7, "magnetic_order": "antiferromagnetic"}, "notes_on_the_results": {"notes": ["The highest energy at which Ba 5p holds most of the states is −10.36 eV, and the next band begins 3.15 eV above that.", "The remaining notes are on the crystal's structure and ground state.", "The crystal lies 7 meV per atom above another structure of this formula, one from the Materials Project in space group Pnma.", "The electrons with a U may settle in several states, and this is the lowest that a search found in this cell."]}, "run_times": {"this_property": ["Our DFT code, r²SCAN+U single point with density of states, 2 runs (22 atoms, 80 k-points, 630-point k-mesh for the density of states, spin-polarised): 2.3 to 2.4 min each on 16 vCPUs (AMD EPYC).", "Of these, the runs added for the analysis of the shells (methods run: r²SCAN+U) used 38 vCPU-minutes.", "Of these, the runs added for the analysis of the band edges (methods run: r²SCAN+U) used 37 vCPU-minutes.", "A calculation may also rest on runs that weren't added for it."]}}